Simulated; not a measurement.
{"formula": "FrCu3O2", "space_group": "P-3m1", "property": "spin–orbit splittings at the band edges", "method": {"name": "r²SCAN with spin–orbit coupling", "program": "dft", "known_error": "In our tests on 11 semiconductors with no atom heavier than tellurium, r²SCAN's split-off energies were typically 5% under the measured ones (in Carrier and Wei, arXiv:cond-mat/0403409), while its gaps are usually too narrow, and its spin splittings have had only one test against measurement (Sakano et al., arXiv:1205.3005)."}, "notes": ["The bands, and so the gap, were made self-consistent with spin–orbit coupling, with no atom moved.", "The crystal has an inversion, which with time reversal keeps every level twofold, so no band's spins are split.", "Coordinates of k are in the reciprocal axes of the conventional cell.", "The remaining notes are on the crystal's structure and ground state.", "Nearly all the compounds of Fr from which the hull is built are copies of like elements' compounds, so a missing competing phase is likelier than usual.", "r²SCAN puts Cu's and Ag's filled d levels too high, so such a compound's gap is typically 0.8 to 1.5 eV too narrow, and can close."], "values": {"r²SCAN_gap_without_the_coupling_eV": 1.6, "r²SCAN_gap_with_the_coupling_eV": 1.58, "valence_top_at": "A", "conduction_bottom_at": "near k = (0, 0, 0.08)", "valence_spin_splitting_meV": 0, "valence_spin_splitting_coefficient_α_eV_Å": 0, "conduction_spin_splitting_meV": 0, "conduction_spin_splitting_coefficient_α_eV_Å": 0}, "structure": {"cell": {"a": 5.133, "c": 5.705}, "sites": [["Fr", "1a", 0, 0, 0], ["Cu", "3f", 0.5, 0, 0.5], ["O", "2d", "1/3", "2/3", 0.3106]], "relaxed_in": "r²SCAN", "starting_structure": "a guess, made by putting other elements into another crystal's structure, with its cell estimated from like compounds, by learned potentials and a fit to DFT's volumes"}, "ground_state": {"method": "r²SCAN", "program": "dft", "energy_above_hull_meV_per_atom": 0, "magnetic_order": "none"}, "notes_on_the_results": {"notes": ["Without the coupling, neither edge is a threefold level that lies clear of the other bands, so no split-off energy is given."]}, "run_times": {"this_property": ["r²SCAN+SOC single point with band energies (6 atoms, 100 k-points, with a search for the band edges over many further k-points): 32 s on 16 vCPUs (AMD EPYC)."]}}